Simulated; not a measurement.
{"formula": "HgThF6", "space_group": "Fm-3m", "property": "spin–orbit splittings at the band edges", "method": {"name": "r²SCAN with spin–orbit coupling", "program": "dft", "known_error": "In our tests on 11 semiconductors with no atom heavier than tellurium, r²SCAN's split-off energies were typically 5% under the measured ones (in Carrier and Wei, arXiv:cond-mat/0403409), while its gaps are usually too narrow, and its spin splittings have had only one test against measurement (Sakano et al., arXiv:1205.3005)."}, "notes": ["The bands, and so the gap, were made self-consistent with spin–orbit coupling, with no atom moved.", "The crystal has an inversion, which with time reversal keeps every level twofold, so no band's spins are split.", "The remaining notes are on the crystal's structure and ground state.", "The gap of a halide in r²SCAN is typically 25 to 35% too narrow, by our tests.", "With spin–orbit coupling a gap in r²SCAN is usually too narrow, so it needn't be nearer the real one than the gap without."], "structure": {"cell": {"a": 9.059}, "sites": [["Hg", "4a", 0, 0, 0], ["Th", "4b", 0.5, 0.5, 0.5], ["F", "24e", 0.2535, 0, 0]], "relaxed_in": "r²SCAN", "starting_structure": "a calculated one from the Alexandria database"}, "values": {"r²SCAN_gap_without_the_coupling_eV": 4.37, "r²SCAN_gap_with_the_coupling_eV": 4.08, "valence_top_at": "L", "conduction_bottom_at": "Γ", "valence_spin_splitting_meV": 0, "valence_spin_splitting_coefficient_α_eV_Å": 0, "conduction_spin_splitting_meV": 0, "conduction_spin_splitting_coefficient_α_eV_Å": 0}, "ground_state": {"method": "r²SCAN", "program": "dft", "energy_above_hull_meV_per_atom": 131, "magnetic_order": "none"}, "notes_on_the_results": {"notes": ["Without the coupling, neither edge is a threefold level that lies clear of the other bands, so no split-off energy is given."]}, "run_times": {"this_property": ["r²SCAN+SOC single point with band energies (8 atoms, 4×4×4 k-mesh, with a search for the band edges over many further k-points): 8 s on 16 vCPUs (Intel Xeon)."]}}